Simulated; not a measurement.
{"formula": "MgZn2SeO6", "space_group": "C2/c", "property": "refractive index and optical absorption", "method": {"name": "r²SCAN by independent particles, moved to HSE06's gap, without excitons, local fields, phonons or spin–orbit coupling", "program": "dft", "known_error": "In our tests on 54 crystals with direct gaps over 1.2 eV, it missed the refractive index measured below the gap by 3% on average, while Abbe numbers were about a quarter too high, and absorption near the edge was often only half the measured."}, "notes": ["The onsets share the error of HSE06's gap. In our tests on 31 oxides and halides of Zn, Cd, Ga, In, Ge, Sn or Sb, HSE06's gap was nearly always narrower than the measured one, by 0.55 eV on average.", "The remaining notes are on the crystal's structure and ground state.", "The gap of an oxide of Zn, Cd, In or tetravalent Sn in r²SCAN is often half the real one."], "values": {"refractive_index_at_long_wavelengths": 1.91, "electronic_permittivity": 3.64, "refractive_index_at_589_nm": 1.95, "birefringence_at_long_wavelengths": 0.008, "birefringence_at_589_nm": 0.007, "abbe_number": 27, "onset_of_direct_absorption_at_1_per_μm_eV": 3.57, "onset_above_band_gap_eV": 0.07, "onset_of_direct_absorption_at_10_per_μm_eV": 4.27, "direct_absorption_at_589_nm_per_μm": 0, "efficiency_of_an_ideal_solar_cell_0.5_μm_thick_by_direct_absorption_percent": 0.9}, "structure": {"cell": {"a": 9.366, "b": 8.776, "c": 5.181, "beta": 96.34}, "sites": [["Mg", "4e", 0, 0.0852, 0.25], ["Zn", "8f", 0.1819, 0.4014, 0.2884], ["Se", "4e", 0, 0.74, 0.25], ["O", "8f", 0.1013, 0.2454, 0.059], ["O", "8f", 0.1094, 0.1019, 0.6278], ["O", "8f", 0.1204, 0.3985, 0.6408]], "relaxed_in": "r²SCAN", "starting_structure": "a calculated one from the Alexandria database"}, "ground_state": {"method": "r²SCAN", "program": "dft", "energy_above_hull_meV_per_atom": 79, "magnetic_order": "none"}, "notes_on_the_results": {"notes": ["Every transition is moved up by 1.26 eV, which makes the least direct gap 3.54 eV, as in HSE06. The band gap in HSE06 is 3.50 eV, and without phonons nothing is absorbed between the two.", "The transition across r²SCAN's least direct gap, at Γ, is allowed: its Kane energy 2|p|²/m is 1.78 eV, as a mean over polarisations.", "Some polarisation reaches 1 per μm at 3.54 eV, and at 3.93 eV all of them do, a spread of 0.39 eV. The first polarisation lies along a and the last perpendicular to the ab plane, 90° apart.", "Up to 11 eV, the mean ε₂, smoothed by 0.1 eV, has a peak of 1.7 at 5.0 eV."]}, "run_times": {"this_property": ["HSE06 single point with band energies (20 atoms, 54 k-points, bands at 7 k-points): 28 s on 16 vCPUs (AMD EPYC).", "r²SCAN single point with independent-particle optics (20 atoms, 90 k-points, 137 bands, k·p interpolation between the k-points): 92 s on 4 vCPUs (Intel Xeon).", "r²SCAN single point with independent-particle optics (20 atoms, 90 k-points, 1 k-point for the optics, 27 empty bands): 40 s on 4 vCPUs (Intel Xeon).", "Together these used 16 vCPU-minutes."]}}